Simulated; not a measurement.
{"formula": "K2O", "space_group": "Fm-3m", "property": "Bader charges", "method": {"name": "r²SCAN, with Bader's analysis of the density", "program": "our DFT code", "known_error": "In our tests on over 100 crystals, our DFT code's and VASP's mean charges of an element differed by 0.01 e in the median, and by about 0.3 e at most, in perchlorates, where our DFT code's match a calculation with all the electrons."}, "notes": ["A Bader charge is not an oxidation state: in a salt it's usually smaller, and in an alloy it also counts how the atoms share the space.", "Our own script averages the atoms' charges, and gives any maximum of the density on a bond between two like atoms of a non-metal or metalloid to those atoms.", "The remaining notes are on the crystal's structure and ground state.", "The gap in r²SCAN is typically 20 to 30% too narrow, by our tests."], "structure": {"cell": {"a": 6.363}, "sites": [["K", "8c", 0.25, 0.25, 0.25], ["O", "4a", 0, 0, 0]], "relaxed_in": "r²SCAN", "starting_structure": "a measured one from the Crystallography Open Database"}, "values": {"mean_charges_e": {"K": 0.76, "O": -1.53}, "mean_basin_volumes_Å3": {"K": 20.8, "O": 22.5}}, "ground_state": {"method": "r²SCAN", "program": "our DFT code", "energy_above_hull_meV_per_atom": 0, "magnetic_order": "none"}, "run_times": {"this_property": ["Our DFT code, r²SCAN single point with Bader charges (3 atoms, 9×9×9 k-mesh): 3 s on 4 vCPUs (AMD EPYC)."]}}